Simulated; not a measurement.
{"formula": "Li2Sc(HPO4)(PO4)", "space_group": "P2_1", "property": "Bader charges", "method": {"name": "r²SCAN, with Bader's analysis of the density", "program": "our DFT code", "known_error": "In our tests on over 100 crystals, our DFT code's and VASP's mean charges of an element differed by 0.01 e in the median, and by about 0.3 e at most, in perchlorates, where our DFT code's match a calculation with all the electrons."}, "notes": ["A Bader charge is not an oxidation state: in a salt it's usually smaller, and in an alloy it also counts how the atoms share the space.", "Our own script averages the atoms' charges, and gives any maximum of the density on a bond between two like atoms of a non-metal or metalloid to those atoms.", "The remaining notes are on the crystal's structure and ground state.", "The gap in r²SCAN is typically 20 to 30% too narrow, by our tests."], "values": {"mean_charges_e": {"Li": 0.91, "Sc": 2.21, "H": 0.69, "P": 3.89, "O": -1.56}, "mean_basin_volumes_Å3": {"Li": 3.1, "Sc": 8.3, "H": 1.2, "P": 2.8, "O": 15.8}}, "structure": {"cell": {"a": 4.855, "b": 8.186, "c": 7.674, "beta": 104.04}, "sites": [["Li", "2a", 0.1281, 0, 0.0918], ["Li", "2a", 0.3549, 0.7334, 0.4133], ["Sc", "2a", 0.2468, 0.3673, 0.2539], ["H", "2a", 0.2802, 0.3485, 0.762], ["P", "2a", 0.1145, 0.0173, 0.4758], ["P", "2a", 0.3894, 0.7108, 0.0182], ["O", "2a", 0.0021, 0.4262, 0.7013], ["O", "2a", 0.1102, 0.5434, 0.4158], ["O", "2a", 0.1531, 0.8245, 0.9187], ["O", "2a", 0.2369, 0.1826, 0.4352], ["O", "2a", 0.2639, 0.5497, 0.0632], ["O", "2a", 0.3555, 0.9113, 0.5887], ["O", "2a", 0.3843, 0.1875, 0.0867], ["O", "2a", 0.4816, 0.2961, 0.7953]], "relaxed_in": "r²SCAN", "starting_structure": "a calculated one from the Materials Project"}, "ground_state": {"method": "r²SCAN", "program": "our DFT code", "energy_above_hull_meV_per_atom": 0, "magnetic_order": "none"}, "run_times": {"this_property": ["Our DFT code, r²SCAN single point with Bader charges (28 atoms, 144 k-points): 31 s on 16 vCPUs (Intel Xeon)."]}}